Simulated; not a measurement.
{"formula": "C17H11Cl2CuHgN5", "space_group": "P-1", "property": "relaxed structure and formation energy", "method": {"name": "r²SCAN+rVV10", "program": "dft", "known_error": "On molecular and organic crystals with hydrogen in our tests, none with a Hubbard U, it put 14 formation energies 0.1 eV per atom below their measured enthalpies, and made volumes 5% too small, on average. Its competing phases and elements may have used any of our builds. Put on one zero, their energies agreed within 0.13 meV per atom in nine of ten, but about one magnetic run in fifty ended in another state."}, "notes": ["The values with spin–orbit coupling rest on a further run, with no atom moved and the spins started along c. All the others leave it out.", "The hull is built from a list of measured and predicted phases of these elements, in the same method. Most of those were relaxed by a learned potential and then loosely by DFT, which in a few left the potential's cell as it was.", "In our tests the cohesive energies of 22 transition metals missed by 0.4 eV per atom on average, and a compound carries its elements' errors in proportion.", "The formation energy leaves out zero-point energy, which matters with so much hydrogen.", "An organic compound can lie far above the hull and still keep, since its bonds change only over high barriers.", "The groups are judged by their atoms' distances, and leave out bonds to metals.", "A label such as C1 counts that element's sites, in the structure's order.", "Our list of phases has no other structure of this formula, so none was compared.", "r²SCAN binds monovalent Cu in halides too weakly against divalent Cu and the metal, by 0.3 to 0.5 eV for each Cu atom in our tests against measurement. So it makes the real CuCl, CuBr and CuI unstable, and halides with less Cu too stable.", "Without a U, the gap in r²SCAN+rVV10 of a compound with moments on an open d shell can be several times too narrow.", "r²SCAN+rVV10 can choose the wrong magnetic order, or give one to a crystal that really has none."], "caution": "Some of these results are doubtful; see the notes after them.", "values": {"formation_energy_eV_per_atom": 0.002, "energy_above_hull_meV_per_atom": 278, "cohesive_energy_eV_per_atom": 5.09, "band_gap_eV": 1.76, "gap_is_direct": true, "least_direct_gap_eV": 1.76, "density_g_per_cm3": 2.35, "volume_Å3_per_atom": 11.84, "magnetic_order": "antiferromagnetic", "kind_of_order_is_decided_in_this_method": false, "net_moment_μB_per_formula_unit": 0.0, "formation_energy_with_spin_orbit_eV_per_atom": 0.001, "band_gap_with_spin_orbit_eV": 1.75, "covalent_groups_of_non_metals_per_formula_unit": {"C15H11N3": 1, "CN": 2}, "dimensions_of_bonding": 1, "is_polar": false, "nearest_neighbours_Å": {"C–H": 1.08, "C–N": 1.16, "Cu–N": 1.93, "Hg–C": 2.04, "Cu–Cl": 2.27}, "neighbours": {"Cu": "3 N (1 at 1.93, 1 at 2.01 and 1 at 2.02 Å) and 2 Cl at 2.27 and 2.48 Å [distorted CuN₃Cl₂ square pyramid]", "Hg": "2 C at 2.04 Å (167° apart) and 2 Cl at 2.85 and 2.88 Å [HgC₂Cl₂, with angles of 88 to 167°]", "C1, C5, C7 and C11": "1 N at 1.33 to 1.36 Å and 2 C at 1.39 to 1.47 Å", "C2, C3, C6, C8, C9, C10, C13, C15 and C16": "1 H at 1.08 Å and 2 C at 1.39 Å (C–C–C 118 to 121°)", "C4 and C12": "1 H at 1.08 Å, 1 N at 1.33 Å and 1 C at 1.39 Å (N–C–C 122°)", "C14 and C17": "1 N at 1.16 Å and 1 Hg at 2.04 Å (N–C–Hg 177 to 178°)", "N1, N2 and N3": "2 C at 1.33 to 1.36 Å (120 to 123° apart) and 1 Cu at 1.93 to 2.02 Å", "N4 and N5": "1 C at 1.16 Å", "H1, H2, H3, H4, H5, H6, H7, H8, H9, H10 and H11": "1 C at 1.08 Å", "Cl1 and Cl2": "1 Cu at 2.27 to 2.48 Å and 1 Hg at 2.85 to 2.88 Å (Cu–Cl–Hg 97 to 103°)"}, "shortest_distances_of_other_pairs_Å": {"Hg–N": 3.19, "Cu–Hg": 3.88}, "lowest_mixture_of_other_formulas": [{"formula": "C", "share_of_atoms": 0.419}, {"formula": "NH4Cl", "space_group": "P-43m", "share_of_atoms": 0.324, "formation_energy_eV_per_atom": -0.706, "structure_is_from": "the Materials Project"}, {"formula": "C3H6N6", "space_group": "P2_1/c", "share_of_atoms": 0.203, "formation_energy_eV_per_atom": -0.23}, {"formula": "Cu", "share_of_atoms": 0.027}, {"formula": "Hg", "share_of_atoms": 0.027}], "energy_above_that_mixture_meV_per_atom": 278}, "structure": {"cell": {"a": 7.082, "b": 9.593, "c": 13.019, "alpha": 85.71, "beta": 84.24, "gamma": 86.25}, "sites": [["Cu", "2i", 0.0856, 0.2256, 0.2034], ["Hg", "2i", 0.4531, 0.8804, 0.6653], ["C", "2i", 0.0142, 0.4984, 0.7397], ["C", "2i", 0.0223, 0.3528, 0.75], ["C", "2i", 0.0583, 0.7121, 0.1584], ["C", "2i", 0.068, 0.8147, 0.5736], ["C", "2i", 0.0793, 0.5871, 0.648], ["C", "2i", 0.1485, 0.6328, 0.0806], ["C", "2i", 0.1525, 0.4876, 0.0963], ["C", "2i", 0.1699, 0.7732, 0.4833], ["C", "2i", 0.1836, 0.5383, 0.5604], ["C", "2i", 0.2305, 0.6333, 0.4773], ["C", "2i", 0.2445, 0.3853, 0.026], ["C", "2i", 0.3001, 0.1474, 0.0043], ["C", "2i", 0.3411, 0.4196, 0.9302], ["C", "2i", 0.3691, 0.0754, 0.6073], ["C", "2i", 0.3969, 0.1741, 0.9076], ["C", "2i", 0.4191, 0.3119, 0.8706], ["C", "2i", 0.4671, 0.326, 0.3091], ["N", "2i", 0.0257, 0.7245, 0.6543], ["N", "2i", 0.0683, 0.4276, 0.1833], ["N", "2i", 0.2279, 0.2501, 0.0625], ["N", "2i", 0.3223, 0.1846, 0.571], ["N", "2i", 0.4287, 0.4437, 0.2904], ["H", "2i", 0.0183, 0.9226, 0.5838], ["H", "2i", 0.0521, 0.8254, 0.1483], ["H", "2i", 0.0903, 0.2917, 0.6885], ["H", "2i", 0.2013, 0.8497, 0.4194], ["H", "2i", 0.2119, 0.6839, 0.0094], ["H", "2i", 0.2283, 0.4282, 0.5574], ["H", "2i", 0.3127, 0.5973, 0.4086], ["H", "2i", 0.2785, 0.0416, 0.0367], ["H", "2i", 0.3533, 0.5281, 0.9018], ["H", "2i", 0.4525, 0.0874, 0.8628], ["H", "2i", 0.4942, 0.3375, 0.7957], ["Cl", "2i", 0.2091, 0.8581, 0.8528], ["Cl", "2i", 0.2265, 0.0141, 0.2514]], "relaxed_in": "r²SCAN+rVV10", "before_relaxation": {"source": "a measured one from the Crystallography Open Database", "space_group": "P-1", "cell": {"a": 7.343, "b": 9.51, "c": 13.353, "alpha": 85.57, "beta": 82.47, "gamma": 87.59}, "sites": [["Cu", "2i", 0.0947, 0.2265, 0.2047], ["Hg", "2i", 0.4481, 0.8803, 0.6697], ["C", "2i", 0.0106, 0.4958, 0.7417], ["C", "2i", 0.0226, 0.3496, 0.753], ["C", "2i", 0.0552, 0.7165, 0.156], ["C", "2i", 0.0642, 0.8132, 0.5753], ["C", "2i", 0.0755, 0.5859, 0.6502], ["C", "2i", 0.143, 0.6389, 0.0797], ["C", "2i", 0.152, 0.4936, 0.0957], ["C", "2i", 0.1657, 0.7708, 0.4869], ["C", "2i", 0.1799, 0.5384, 0.5644], ["C", "2i", 0.224, 0.6346, 0.4825], ["C", "2i", 0.2421, 0.3919, 0.0266], ["C", "2i", 0.3044, 0.155, 0.0062], ["C", "2i", 0.3337, 0.4284, 0.9311], ["C", "2i", 0.3714, 0.0753, 0.6109], ["C", "2i", 0.3952, 0.1835, 0.9092], ["C", "2i", 0.4117, 0.3226, 0.8729], ["C", "2i", 0.4669, 0.3263, 0.3099], ["N", "2i", 0.0215, 0.7232, 0.6558], ["N", "2i", 0.0717, 0.4306, 0.1831], ["N", "2i", 0.2308, 0.2554, 0.0633], ["N", "2i", 0.3294, 0.1802, 0.5774], ["N", "2i", 0.4207, 0.4386, 0.2969], ["H", "2i", 0.0227, 0.9088, 0.579], ["H", "2i", 0.0472, 0.8165, 0.1458], ["H", "2i", 0.0815, 0.2966, 0.6998], ["H", "2i", 0.1942, 0.8369, 0.4305], ["H", "2i", 0.1976, 0.684, 0.0177], ["H", "2i", 0.2188, 0.442, 0.5623], ["H", "2i", 0.2964, 0.6046, 0.4232], ["H", "2i", 0.2999, 0.055, 0.0109], ["H", "2i", 0.3421, 0.5247, 0.9067], ["H", "2i", 0.4456, 0.1095, 0.8692], ["H", "2i", 0.477, 0.3459, 0.8079], ["Cl", "2i", 0.196, 0.86, 0.8471], ["Cl", "2i", 0.2343, 0.0188, 0.2508]]}}, "measured": ["Measured at 293 K: a = 7.343 Å, b = 9.510 Å, c = 13.353 Å, α = 85.57°, β = 82.47° and γ = 87.59° (Draper et al., Crystal Growth & Design, 2004; COD 4505348). The relaxed volume is 4.9% smaller. In the measured cell, the relaxed fractional coordinates put every atom but H within 0.13 Å of its measured place, and every H within 0.38 Å. A measured place of H is often rough, above all where it was found with X-rays, which hardly see H and put it too near the atom that it is bonded to. One C atom's nearest N in the measured crystal lies at 1.11 Å, and in the relaxed one those two lie 1.16 Å apart. Either the calculation or the measurement may be at fault, since published coordinates are often much less sure than the cell."], "notes_on_the_results": {"notes": ["DFT reaches this structure both by itself and after a learned potential has taken the relaxation's first steps. No distortion of lower symmetry was looked for, except any that an order of spins or orbitals brings, so the crystal may be unstable against one.", "The strongest bonds, judged by their lengths, form chains, and the shortest contact between those is N–H at 2.27 Å. Between atoms other than H it is C–N at 3.19 Å.", "The formation energy is relative to fcc Cu, solid Hg, graphite, N₂ molecules, H₂ molecules and Cl₂ molecules.", "The magnetic order is undecided, since the lowest states are too close to rank with confidence. The spins lie 7.1 Å or more apart and hardly couple, so they would be paramagnetic at all but the lowest temperatures.", "The gap depends on the order: in r²SCAN+rVV10 and on the same k-points, another state, with a net moment of 1.0 μB per formula unit, has a gap that is 0.06 eV narrower.", "The band gap is direct, at the zone-boundary point k = (0, 0.5, 0). The conduction bands are as low at the zone-boundary point k = (0.5, 0, 0.5), to within 0.01 eV. Here k is in the reciprocal axes of the conventional cell."]}, "run_times": {"relaxation_and_ground_state": ["The learned potential PET-MAD, first guess at the structure, which DFT may not use (74 atoms): 47 s on 4 vCPUs (Intel Xeon).", "r²SCAN+rVV10 single point, 23 runs: from 10 s (74 atoms, 8 k-points, light settings) to 42 s (148 atoms, 6 k-points, spin-polarised, light settings) on 16 vCPUs, summing to 11 min.", "r²SCAN+rVV10 relaxation, 5 runs (74 atoms, spin-polarised): from 46 s (48 k-points, 2 steps) to 2.8 min (12 k-points, 13 steps) on 16 vCPUs, summing to 7.9 min.", "r²SCAN+rVV10 single point with band energies, 3 runs (74 atoms, spin-polarised): from 41 s (8 k-points, bands at 11 k-points) to 4.1 min (48 k-points, bands at 83 k-points) on 16 vCPUs (Intel Xeon), summing to 8.2 min.", "r²SCAN+rVV10+SOC single point with band energies (74 atoms, 8 k-points, bands at 11 k-points): 3.0 min on 16 vCPUs (Intel Xeon).", "Together these used 8.0 vCPU-hours."]}}